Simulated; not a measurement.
{"formula": "LiBi3O4I2", "space_group": "Amm2", "property": "Bader charges", "method": {"name": "r²SCAN, with Bader's analysis of the density", "program": "our DFT code", "known_error": "In our tests on over 100 crystals, our DFT code's and VASP's mean charges of an element differed by 0.01 e in the median, and by about 0.3 e at most, in perchlorates, where our DFT code's match a calculation with all the electrons."}, "notes": ["A Bader charge is not an oxidation state: in a salt it's usually smaller, and in an alloy it also counts how the atoms share the space.", "Our own script averages the atoms' charges, and gives any maximum of the density on a bond between two like atoms of a non-metal or metalloid to those atoms.", "The values leave out spin–orbit coupling.", "The remaining notes are on the crystal's structure and ground state.", "With spin–orbit coupling a gap in r²SCAN is usually too narrow, so it needn't be nearer the real one than the gap without."], "caution": "The crystal's structure or ground state is in some doubt; see the notes after the results.", "values": {"mean_charges_e": {"Li": 0.92, "Bi": 1.83, "O": -1.28, "I": -0.64}, "mean_basin_volumes_Å3": {"Li": 3.9, "Bi": 20.2, "O": 14.8, "I": 43.2}}, "structure": {"cell": {"a": 5.593, "b": 5.601, "c": 13.442}, "sites": [["Li", "2a", 0, 0, 0], ["Bi", "2a", 0, 0, 0.3727], ["Bi", "2b", 0.5, 0, 0.5403], ["Bi", "2b", 0.5, 0, 0.8749], ["O", "8f", 0.2536, 0.2456, 0.456], ["I", "2a", 0, 0, 0.7148], ["I", "2b", 0.5, 0, 0.2056]], "relaxed_in": "r²SCAN", "starting_structure": "a calculated one from the Materials Project"}, "ground_state": {"method": "r²SCAN", "program": "our DFT code", "energy_above_hull_meV_per_atom": 0, "magnetic_order": "none"}, "notes_on_the_results": {"notes": ["The remaining notes are on the crystal's structure and ground state.", "The competing phase LiI in space group P6_3mc has its ions in tetrahedra, and isn't the usual form, which is rock salt.", "Without spin–orbit coupling, a wide gap in r²SCAN of an oxide of Bi is typically within about 10% of the measured edge of absorption."]}, "run_times": {"this_property": ["Our DFT code, r²SCAN single point with Bader charges (10 atoms, 200 k-points): 42 s on 4 vCPUs (Intel Xeon)."]}}